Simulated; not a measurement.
{"material": "amorphous SiO₂/largely crystalline HfO₂ with an oxide layer of 75% Nb and 25% Sn", "family": "dipole layers between amorphous silica and largely crystalline hafnia", "design": {"dopant": "Nb", "codopant": "Sn", "share": 25}, "added_cations_1e14_per_cm2": {"Nb": 5.44, "Sn": 1.81}, "method": "Learned potentials made this structure. NEP89 quenched the two films, and PET-MAD relaxed them, and then, with every mass set to 25 u, melted the middle of the stack at 5000 K, held it at 3200 K for 4.5 ps, cooled it to 1400 K in 9 ps and then to 100 K, and relaxed it. r²SCAN at 500 eV (PAW, Γ point, dipole correction) then relaxed it for up to 12 steps, towards 0.12 eV/Å. Atoms tagged 0 stayed where the potentials put them, and those tagged 2 moved as one body. The undoped stacks' and crystalline oxides' values were calculated beforehand in the DFT code, with the same PAW files. A threshold shift is the vacuum step of a blank, which is the same stack with a layer of HfO₂, less this stack's.", "check_against_measurements": "This method missed its check: for six elements, differences between mean shifts were 0.32 V off, where 0.25 was allowed and predicting no change gives 0.44. That supports a large change's direction, and not its size. The other quantities are unchecked. No measured shift was compared for Nb. No measured shift was compared for Sn.", "limits": "There is no silicon channel, gate metal or fixed charge, and the layer was put at the interface by hand. The potentials have no explicit long-range electrostatics. PET-MAD's energies favour large dipoles more than r²SCAN's do, so it probably exaggerates differences between layers. The slab's free faces can set its gap. The melt's height is fixed by an assumed volume for each oxide, which the added thickness mostly repeats.", "note": "This is one small glass. Its step scatters from glass to glass by 0.6 to 1.2 V, depending on the layer, so only the mean of many is a prediction. A state's shares are as the DFT code divides it among the atoms, and another division would give other shares.", "zero_of_the_shifts": "The blank only adds HfO₂ to HfO₂, which should shift nothing, yet its vacuum step lies 0.26 ± 0.05 V from that of the stack with no layer, for an unknown cause. So the zero of these shifts is unsure by about that much, and those from the blank were mostly more negative than the measured ones. This layer's mean shift is negative from the blank and positive from the stack with no layer, so the calculation doesn't show which way it moves a threshold.", "threshold_shift_of_all_cells_V": {"mean": -0.261, "standard_error": 0.077, "cells": 123, "mean_from_the_stack_with_no_layer": 0.012}, "r2SCAN": {"vacuum_step_hafnia_less_silica_eV": -2.446, "slab_gap_eV": 2.858, "highest_filled_state_shares": {"O": 0.92, "Si": 0.0, "Hf": 0.03, "Nb": 0.05, "Sn": 0.0}, "lowest_empty_state_shares": {"O": 0.31, "Si": 0.0, "Hf": 0.05, "Nb": 0.64, "Sn": 0.0}, "threshold_shift_V": 1.151, "largest_force_left_eV_per_angstrom": 0.116, "dopants": {"Nb": {"effective_coordination_number": 4.74, "oxygen_bond_angstrom": 1.938, "share_of_its_oxygens_on_Si": 0.04, "share_of_its_oxygens_on_Hf": 0.65}, "Sn": {"effective_coordination_number": 4.38, "oxygen_bond_angstrom": 1.99, "share_of_its_oxygens_on_Si": 0.5, "share_of_its_oxygens_on_Hf": 0.25}}, "Si_O_Si_bridges": 45, "oxygens_on_one_Si": 6, "O_O_bonds": 0}, "structure_from_the_learned_potentials": {"cell_angstrom": [10.5, 10.5, 30.0], "elements": "O O Si O O O O Si O O O Si O O O Si O Si Si O O O O O O O Si O Si Si O O O Si O O Si O Si O Si O O O O Si O O Si O Si O O O O Si O O Si O O Si Si O O Si Si O Si Si O O O O Hf O O O O O O O O O Hf Hf O Hf Hf O O Hf O Hf O O O Hf O Hf Hf O O O O O O Hf Hf O O O Hf Hf O O Hf O Hf O O Hf O O O Hf O O O O Hf Hf O Hf O O O Hf O O O O Hf Hf O O O Nb Nb O O Sn O O O O O Nb O O O O O Nb O O Sn O Nb O Nb", "tags": "100010011000011001001011001001101010111110011001111100111000010011110011221211122212221211122112112121212221221112121211222212211112221121112121111111111111111111111111111", "positions_angstrom": [[6.331, 8.65, 10.102], [10.329, 9.98, 5.649], [3.38, 1.358, 6.352], [6.757, 5.049, 8.546], [0.812, 9.308, 10.068], [6.169, 8.656, 5.849], [4.841, 9.188, 8.031], [3.714, 9.305, 11.977], [5.665, 2.44, 12.729], [3.032, 5.545, 5.424], [8.821, 7.913, 5.725], [7.364, 7.682, 6.392], [7.902, 3.769, 6.577], [8.582, 7.278, 10.441], [4.04, 1.748, 10.715], [0.332, 0.782, 6.468], [10.494, 8.426, 7.757], [3.504, 2.437, 9.346], [10.331, 9.633, 8.847], [9.469, 2.91, 8.573], [5.091, 2.48, 15.953], [4.723, 3.605, 9.173], [5.394, 5.522, 10.971], [3.902, 9.628, 10.396], [10.488, 4.592, 6.869], [1.016, 7.548, 5.458], [0.311, 3.179, 9.607], [3.54, 8.05, 6.086], [9.413, 3.357, 7.013], [4.088, 6.479, 11.196], [10.21, 2.958, 11.059], [0.295, 0.471, 8.071], [1.843, 2.531, 9.569], [10.304, 8.426, 6.127], [4.328, 5.676, 15.777], [1.853, 0.997, 6.032], [0.657, 9.536, 11.665], [8.383, 6.627, 13.019], [4.345, 1.588, 12.303], [7.731, 4.118, 13.358], [9.764, 1.873, 12.175], [9.912, 2.078, 6.145], [6.963, 6.157, 6.089], [6.98, 3.592, 10.758], [0.74, 4.727, 9.312], [3.625, 4.202, 6.19], [1.872, 6.428, 7.59], [1.735, 6.116, 16.637], [7.795, 8.339, 9.489], [4.055, 7.177, 9.687], [5.939, 4.457, 9.857], [2.127, 9.411, 12.302], [3.558, 1.579, 7.959], [3.666, 2.724, 5.501], [8.157, 1.79, 12.21], [4.796, 8.627, 9.52], [3.058, 2.146, 13.079], [4.324, 0.111, 5.885], [2.386, 6.914, 6.106], [5.187, 4.408, 6.558], [7.48, 7.823, 7.992], [9.399, 7.081, 11.84], [4.714, 9.126, 6.43], [2.556, 3.998, 7.414], [0.01, 0.492, 11.85], [8.541, 5.376, 14.043], [7.109, 3.035, 12.285], [9.919, 9.985, 20.717], [6.7, 4.818, 6.935], [1.29, 4.928, 7.825], [0.063, 5.962, 11.745], [8.776, 9.649, 9.353], [6.284, 5.845, 24.512], [1.034, 8.599, 22.751], [2.621, 3.608, 19.25], [1.026, 5.872, 22.56], [4.287, 7.786, 12.199], [1.013, 4.87, 19.013], [6.319, 2.037, 20.748], [4.538, 8.601, 22.739], [4.536, 0.626, 22.554], [6.284, 0.595, 24.507], [6.178, 10.103, 17.223], [2.781, 5.847, 24.506], [9.786, 9.719, 23.049], [8.032, 1.882, 24.144], [2.798, 4.787, 20.91], [8.033, 7.131, 24.141], [1.036, 0.941, 20.467], [1.91, 4.128, 14.469], [2.833, 3.718, 17.203], [4.534, 1.884, 24.138], [4.532, 3.35, 22.749], [4.604, 0.92, 20.502], [6.22, 4.814, 20.893], [9.784, 8.284, 24.576], [3.134, 0.67, 16.778], [8.08, 0.786, 20.406], [6.282, 8.286, 24.563], [4.454, 6.2, 20.403], [4.534, 7.136, 24.133], [1.172, 10.216, 18.845], [6.282, 3.036, 24.573], [2.901, 2.043, 20.538], [1.03, 3.347, 22.748], [9.781, 5.842, 24.512], [8.04, 8.596, 22.751], [0.938, 4.44, 16.303], [9.779, 4.466, 23.041], [9.78, 3.034, 24.569], [6.119, 7.435, 20.723], [9.514, 7.323, 20.332], [7.794, 6.361, 20.533], [2.78, 4.467, 23.041], [9.754, 1.996, 20.776], [2.787, 8.286, 24.562], [2.743, 8.758, 19.22], [9.787, 0.594, 24.52], [9.781, 3.515, 19.328], [4.369, 10.161, 18.91], [2.781, 3.035, 24.568], [2.787, 9.718, 23.037], [8.039, 0.62, 22.563], [4.535, 5.871, 22.556], [2.736, 7.284, 20.687], [1.032, 1.882, 24.14], [2.788, 0.594, 24.505], [8.116, 4.874, 19.179], [0.956, 2.383, 18.968], [6.247, 10.02, 20.759], [6.452, 3.532, 19.313], [6.284, 4.467, 23.043], [8.03, 3.343, 22.749], [1.031, 7.133, 24.14], [0.963, 2.108, 16.196], [4.386, 7.595, 18.785], [8.031, 5.87, 22.559], [0.876, 6.25, 20.474], [6.476, 4.379, 17.363], [2.773, 9.996, 20.909], [1.029, 0.624, 22.559], [9.875, 4.746, 20.965], [6.29, 9.719, 23.038], [6.114, 8.804, 18.953], [10.132, 5.186, 14.471], [9.377, 7.315, 17.546], [9.593, 4.427, 17.262], [4.675, 4.201, 16.753], [3.063, 7.364, 15.692], [2.872, 5.577, 11.74], [4.485, 4.691, 18.906], [1.402, 5.573, 13.132], [4.412, 8.455, 15.503], [2.168, 7.152, 14.083], [1.318, 10.494, 14.715], [0.981, 7.734, 19.035], [10.03, 9.834, 17.088], [1.262, 10.475, 16.525], [8.104, 9.59, 19.066], [4.51, 0.009, 12.726], [7.069, 7.011, 18.452], [4.931, 2.164, 18.608], [10.105, 8.481, 12.276], [4.893, 0.916, 17.104], [10.299, 2.401, 13.582], [8.076, 2.277, 18.935], [1.573, 2.054, 14.284], [7.826, 5.824, 15.459], [8.234, 5.893, 17.294], [2.187, 8.794, 16.915], [9.94, 8.908, 18.781]]}, "structure_after_r2SCAN": {"cell_angstrom": [10.5, 10.5, 30.0], "elements": "O O Si O O O O Si O O O Si O O O Si O Si Si O O O O O O O Si O Si Si O O O Si O O Si O Si O Si O O O O Si O O Si O Si O O O O Si O O Si O O Si Si O O Si Si O Si Si O O O O Hf O O O O O O O O O Hf Hf O Hf Hf O O Hf O Hf O O O Hf O Hf Hf O O O O O O Hf Hf O O O Hf Hf O O Hf O Hf O O Hf O O O Hf O O O O Hf Hf O Hf O O O Hf O O O O Hf Hf O O O Nb Nb O O Sn O O O O O Nb O O O O O Nb O O Sn O Nb O Nb", "tags": "100010011000011001001011001001101010111110011001111100111000010011110011221211122212221211122112112121212221221112121211222212211112221121112121111111111111111111111111111", "positions_angstrom": [[6.33, 8.674, 10.107], [10.329, 9.98, 5.649], [3.38, 1.358, 6.352], [6.757, 5.049, 8.546], [0.797, 9.326, 10.084], [6.169, 8.656, 5.849], [4.841, 9.188, 8.031], [3.676, 9.322, 11.965], [5.601, 2.452, 12.743], [3.032, 5.545, 5.424], [8.821, 7.913, 5.725], [7.364, 7.682, 6.392], [7.902, 3.769, 6.577], [8.575, 7.282, 10.399], [3.99, 1.765, 10.729], [0.332, 0.782, 6.468], [10.494, 8.426, 7.757], [3.492, 2.445, 9.335], [10.331, 9.633, 8.847], [9.469, 2.91, 8.573], [4.735, 2.744, 15.903], [4.723, 3.605, 9.173], [5.381, 5.527, 10.967], [3.879, 9.632, 10.387], [10.488, 4.592, 6.869], [1.016, 7.548, 5.458], [0.303, 3.178, 9.59], [3.54, 8.05, 6.086], [9.413, 3.357, 7.013], [4.088, 6.498, 11.168], [10.19, 2.921, 11.031], [0.295, 0.471, 8.071], [1.834, 2.535, 9.559], [10.304, 8.426, 6.127], [3.956, 5.925, 15.746], [1.853, 0.997, 6.032], [0.62, 9.541, 11.677], [8.277, 6.661, 12.95], [4.292, 1.594, 12.308], [7.583, 4.157, 13.368], [9.701, 1.877, 12.156], [9.912, 2.078, 6.145], [6.963, 6.157, 6.089], [6.95, 3.593, 10.762], [0.74, 4.728, 9.316], [3.625, 4.202, 6.19], [1.872, 6.428, 7.59], [1.34, 6.281, 16.524], [7.787, 8.363, 9.473], [4.064, 7.191, 9.67], [5.931, 4.464, 9.846], [2.098, 9.467, 12.312], [3.558, 1.579, 7.959], [3.666, 2.724, 5.501], [8.096, 1.812, 12.227], [4.798, 8.646, 9.519], [3.011, 2.138, 13.126], [4.324, 0.111, 5.885], [2.386, 6.914, 6.106], [5.187, 4.408, 6.558], [7.48, 7.823, 7.992], [9.349, 7.073, 11.806], [4.714, 9.126, 6.43], [2.556, 3.998, 7.414], [-0.085, 0.466, 11.899], [8.348, 5.448, 14.015], [7.038, 3.046, 12.286], [9.542, 10.301, 20.638], [6.7, 4.818, 6.935], [1.29, 4.928, 7.825], [-0.04, 5.892, 11.734], [8.773, 9.667, 9.349], [5.882, 6.199, 24.444], [0.632, 8.953, 22.684], [2.223, 3.928, 19.197], [0.623, 6.225, 22.492], [4.232, 7.795, 12.191], [0.623, 5.181, 18.975], [5.919, 2.36, 20.701], [4.135, 8.955, 22.672], [4.134, 0.98, 22.487], [5.882, 0.949, 24.44], [5.826, 10.362, 17.165], [2.379, 6.2, 24.438], [9.384, 10.073, 22.981], [7.63, 2.236, 24.077], [2.411, 5.119, 20.854], [7.63, 7.485, 24.074], [0.656, 1.249, 20.383], [1.762, 4.223, 14.421], [2.47, 3.938, 17.163], [4.132, 2.238, 24.071], [4.13, 3.703, 22.682], [4.209, 1.229, 20.416], [5.823, 5.142, 20.825], [9.381, 8.638, 24.509], [2.828, 0.841, 16.566], [7.678, 1.098, 20.338], [5.879, 8.64, 24.496], [4.065, 6.517, 20.333], [4.131, 7.49, 24.066], [0.78, 10.526, 18.747], [5.879, 3.39, 24.505], [2.517, 2.366, 20.466], [0.627, 3.701, 22.681], [9.378, 6.196, 24.444], [7.637, 8.95, 22.684], [0.545, 4.618, 16.181], [9.377, 4.82, 22.974], [9.378, 3.388, 24.502], [5.724, 7.762, 20.668], [9.118, 7.638, 20.293], [7.392, 6.678, 20.449], [2.378, 4.821, 22.974], [9.36, 2.299, 20.714], [2.385, 8.639, 24.495], [2.356, 9.055, 19.128], [9.385, 0.947, 24.453], [9.393, 3.817, 19.284], [3.971, 10.463, 18.817], [2.379, 3.389, 24.501], [2.384, 10.072, 22.97], [7.637, 0.974, 22.496], [4.132, 6.225, 22.489], [2.349, 7.607, 20.612], [0.63, 2.236, 24.073], [2.386, 0.948, 24.438], [7.731, 5.156, 19.127], [0.565, 2.694, 18.905], [5.842, 10.346, 20.684], [6.06, 3.831, 19.261], [5.881, 4.821, 22.976], [7.628, 3.696, 22.681], [0.628, 7.487, 24.073], [0.669, 2.231, 16.14], [3.998, 7.883, 18.711], [7.629, 6.224, 22.492], [0.483, 6.564, 20.415], [6.108, 4.662, 17.306], [2.368, 10.326, 20.829], [0.627, 0.978, 22.492], [9.472, 5.074, 20.907], [5.888, 10.072, 22.97], [5.731, 9.085, 18.868], [9.899, 5.217, 14.504], [8.981, 7.523, 17.542], [9.222, 4.643, 17.223], [4.292, 4.45, 16.705], [2.687, 7.594, 15.65], [2.854, 5.594, 11.693], [4.097, 4.983, 18.842], [1.385, 5.63, 13.03], [4.046, 8.641, 15.408], [1.904, 7.273, 13.994], [1.015, 10.607, 14.657], [0.583, 8.037, 18.984], [9.646, 10.014, 17.002], [0.872, 10.698, 16.45], [7.714, 9.869, 19.027], [4.485, 0.018, 12.709], [6.657, 7.276, 18.396], [4.562, 2.443, 18.539], [10.112, 8.43, 12.27], [4.533, 1.166, 17.028], [10.225, 2.482, 13.54], [7.679, 2.567, 18.88], [1.481, 2.158, 14.267], [7.575, 5.992, 15.375], [7.849, 6.11, 17.229], [1.835, 9.007, 16.902], [9.542, 9.188, 18.727]]}, "run_times": ["melt and quench of 2 cells with the learned potential PET-MAD, 64 runs (171 atoms): 3,361 to 6,929 s each on 4 vCPUs (AMD EPYC, Intel Xeon).", "r²SCAN relaxation, 128 runs (171 atoms): 155 to 892 s each on 16 vCPUs (AMD EPYC, Intel Xeon).", "HSE06 single point, 4 runs (171 atoms): 633 to 824 s each on 16 vCPUs (AMD EPYC, Intel Xeon)."]}